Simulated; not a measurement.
{"formula": "Ba13Sn8Si6As22", "space_group": "I-42m", "property": "point defect", "of": {"defect": "Ba vacancy", "site": ["Ba", "16j", 0.1255, 0.367, 0.5844]}, "method": {"name": "HSE06 supercell at one k-point, with the atoms held where r²SCAN+rVV10 left them after a search in PBEsol, and corrected for its size", "program": "VASP 6.6.1, with our DFT code for the band gap and the permittivities, and pydefect 0.10.1 for the correction"}, "notes": ["Charges from +2 to −2 were calculated, in a supercell of 49 atoms whose images lie 12.3 Å apart. There, at one mean-value k-point, away from Γ, VASP relaxed 39 defect structures with PBEsol, and then, with r²SCAN+rVV10, the best at each charge that the defect held. A relaxation stops, often at its first step in the second functional, once it is predicted to gain under 4 meV more in the first or 8 meV in the second, and that gain is counted. One that runs out of steps may have up to 50 meV left. The size correction (after Kumagai and Oba) uses a static permittivity taken as 20 to 23 by axis. In our DFT code's perturbation theory with r²SCAN a polar vibration is too near zero in frequency to fix the permittivity, and that vibration is taken as real and very soft. Of three sites it is on the one that is lowest at a charge of −2, by 0.16 and 0.48 eV in PBEsol. Its other charges were started only there, and on another site its levels may differ.", "At a charge of 0 or above, the vacancy's holes can bond the anions around it in many ways. So further starting structures brought those anions together, or moved one towards the empty site. The most promising new structures, if any, were also relaxed in r²SCAN+rVV10, and count where it finds them clearly lower. A still lower one isn't ruled out.", "Only the nearest neighbours are listed, so longer bonds may be left out."], "caution": "Some of these results are doubtful; see the notes after them.", "structure": {"cell": {"a": 14.488, "c": 13.624}, "sites": [["Ba", "2a", 0, 0, 0], ["Ba", "8i", 0.1675, 0.1675, 0.326], ["Ba", "16j", 0.1255, 0.367, 0.5844], ["Sn", "16j", 0.0497, 0.2279, 0.8334], ["Si", "4d", 0, 0.5, 0.25], ["Si", "8i", 0.0846, 0.0846, 0.5994], ["As", "4e", 0, 0, 0.2844], ["As", "8g", 0.1868, 0, 0.5], ["As", "8i", 0.1695, 0.1695, 0.9738], ["As", "8i", 0.1791, 0.1791, 0.6981], ["As", "16j", 0.0922, 0.3982, 0.3444]], "relaxed_in": "r²SCAN+rVV10", "starting_structure": "a measured one from the Crystallography Open Database"}, "values": {"host_band_gap_eV": 1.18, "stable_charges": null, "transition_levels": [{"charges": "0/-2", "above_valence_band_eV": null, "below_conduction_band_eV": null}]}, "ground_state": {"method": "r²SCAN+rVV10", "program": "our DFT code", "energy_above_hull_meV_per_atom": 0, "magnetic_order": "none"}, "notes_on_the_results": {"notes": ["VASP then ran HSE06 on three of the defect's structures and on the perfect cell, with the atoms held. Those are the states that were stable in r²SCAN or might become so, and the hybrid hasn't tested any other charge. The valence-band top is the perfect cell's highest level, moved by r²SCAN's step from its k-point to the true top, and the gap of 1.2 eV is HSE06's by our DFT code. These values leave out spin–orbit coupling, which narrows the ground state's gap by 0.02 eV.", "A carrier that is widely spread in r²SCAN isn't shown to be localised in the hybrid. In so small a cell its exchange with itself and the size correction then make its level too deep, so that isn't settled. In our tests such acceptors came out 0.15 to 0.35 eV deeper than measured.", "As the Fermi level rises through the gap, the defect's charge seems to go from 0 to −2. (0/−2) isn't settled, and came out 0.13 eV above the valence-band top and 1.05 eV below the conduction-band bottom. It takes more than one electron at once, but there the charge −1 lies 0.02 eV higher by a hydrogen-like estimate, so near that a negative U isn't shown. No positive state was found to be stable in the gap.", "Counting from the valence-band top, the study from r²SCAN+rVV10's energies, in the same gap, has (0/−1) shallow, about 0.029 eV from the valence-band top by a hydrogen-like model; (−1/−2) shallow, about 0.11 eV from the valence-band top by a hydrogen-like model.", "At a charge of −2, its 7 nearest As (at first 3.23 to 3.61 Å away) move by up to 0.1 Å outwards and 0.1 Å inwards, its nearest Si (at first 3.48 Å away) moves about 0.05 Å inwards, and its nearest Sn (at first 3.57 Å away) moves about 0.15 Å inwards. At a charge of 0, one As atom nearby moves 2.2 Å towards the site, and then has 1 As at 2.47 Å and 1 Sn at 2.68 Å.", "In HSE06 some of the charge is in a band at a charge of −1, so that state is left out.", "These further numbers aren't settled. A state at a charge of −1 isn't counted, since some of the charge is in a band. If it is counted, then by HSE06's own states, at 0, −1 and −2, (−1/−2) lies 0.32 eV above the valence-band top. The energy of so spread a hole depends on the cell. At its one k-point, the perfect crystal's highest filled level lies 0.10 eV below the valence-band top, and the hole gains up to 0.09 eV by exchange with itself.", "The remaining notes are on the crystal's structure and ground state.", "At its size, the gap in r²SCAN+rVV10 is typically 20 to 40% too narrow, by our tests, and can be under half the real one."], "on_the_method": {"known_error": "This sort of defect wasn't checked systematically, but donors' levels deeper than 0.1 eV were 0.3 eV from measured ones on average, and anion vacancies' 0.5 eV."}}, "run_times": {"this_property": ["Our DFT code, r²SCAN single point (49 atoms, 2×2×2 k-mesh): 42 s on 4 vCPUs (AMD EPYC).", "Our DFT code, r²SCAN single point (49 atoms, 3×3×3 k-mesh): 23 s on 16 vCPUs (AMD EPYC).", "Our DFT code, r²SCAN single point with band energies, 4 runs (49 atoms): from 41 s (3×3×3 k-mesh, bands at 4 k-points) to 87 s (2×2×2 k-mesh, bands at 30 k-points) on 16 vCPUs, summing to 4.3 min.", "Our DFT code, HSE06 single point with band energies (49 atoms, 4 k-points, bands at 1 k-point): 15 min on 32 vCPUs (Intel Xeon).", "Our DFT code, r²SCAN DFPT Γ-point phonons, permittivity and Born charges with their ground state (49 atoms, 3×3×3 k-mesh, further k-points of its own for the field's response): 40 min on 16 vCPUs (Intel Xeon).", "Our DFT code, r²SCAN DFPT Γ-point phonons with their ground state (49 atoms, 4×4×4 k-mesh): 44 min on 16 vCPUs (Intel Xeon).", "pydefect, finite-size charge corrections, 25 runs: 1 to 3 s each on 4 vCPUs, summing to 53 s.", "Its runs, timed or not, include those on the perfect crystal, and the semilocal search for the defect's structures."]}}